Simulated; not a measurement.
{"formula": "Ru6GaAl5", "space_group": "Immm", "property": "optical response and colour of a metal", "method": {"name": "r²SCAN", "program": "dft", "known_error": "In our tests on 21 metals, its reflectance near 633 nm missed the measured one by 4 percentage points in the median, but by 19 to 28 in copper, TiN and AuAl₂, and in an earlier test by 38 in VN."}, "notes": ["The spectrum is that of independent particles, without local fields or spin–orbit coupling. The free electrons' damping isn't calculated, but taken as 0.1 eV. The transitions between bands are smeared by 0.1 eV, and their lifetimes, which would smooth peaks and dips, are left out.", "A reflectance is a flat surface's at normal incidence, and the colour is that of its mirror reflection in daylight. They and ε are means over polarisations. The film is free-standing and has that mean ε, and the sunlight is AM1.5G. The sphere is far smaller than the wavelength, and a value for a range is a mean over photon energy. The dip is the lowest clear local minimum from 390 to 750 nm, and its place is only rough.", "The lowest plasmon is taken as the first energy at which ε₁ rises through zero with an ε₂ under 2, or under 5 if that zero is sharp. The strongest peak of energy loss can lie far higher."], "structure": {"cell": {"a": 4.221, "b": 5.969, "c": 12.662}, "sites": [["Ru", "4g", 0, 0.2483, 0], ["Ru", "8l", 0, 0.2508, 0.3338], ["Ga", "2b", 0, 0.5, 0.5], ["Al", "2c", 0.5, 0.5, 0], ["Al", "4i", 0, 0, 0.1688], ["Al", "4j", 0.5, 0, 0.3336]], "relaxed_in": "r²SCAN", "starting_structure": "a calculated one from the Alexandria database"}, "values": {"unscreened_plasma_energy_of_free_electrons_eV": 6.86, "least_unscreened_plasma_energy_over_polarisations_eV": 6.63, "polarisation_of_plasmon_and_onset": "none, as they are those of the mean ε", "lowest_plasmon_eV": 2.17, "interband_onset_eV": null, "width_of_clear_window_above_plasmon_eV": 0.0, "reflectance_percent": {"450 nm": 35, "550 nm": 22, "633 nm": 63, "650 nm": 72}, "permittivity_at_633_nm": {"ε1": -4.0, "ε2": 2.8}, "dip_in_reflectance": {"wavelength_nm": 540, "reflectance_percent": 22}, "interband_ε2": {"0.5 eV": 28, "0.75 eV": 8.4, "1 eV": 4.0, "1.25 eV": 2.3, "1.5 eV": 1.4, "2 eV": 2.3, "3 eV": 12, "5 eV": 5.6}, "plasmonic_quality_−ε1/ε2_at_633_nm": 1.4, "colour_CIELAB": {"L*": 62, "a*": 31, "b*": -5, "C*": 31}, "sunlight_absorbed_by_an_opaque_piece_percent": 30, "daylight_through_a_10_nm_film_percent": 65, "width_of_hyperbolic_range_eV": 0.0, "absorption_of_a_small_sphere_in_water_um2_per_um3": {"400 to 700 nm": 27, "700 to 1350 nm": 2.2}, "mean_interband_ε2_from_800_to_2500_nm": 6.4}, "ground_state": {"method": "r²SCAN", "program": "dft", "energy_above_hull_meV_per_atom": 0, "magnetic_order": "none"}, "notes_on_the_results": {"notes": ["The free electrons' plasma energy is 6.86 eV (7.1 along a, 6.8 along b and 6.6 along c). With the transitions between bands, the lowest plasmon lies at 2.17 eV, where the mean ε₁ rises through zero and ε₂, with the free electrons' part, is 3.6. With such a loss a zero counts only if its width is under a fifth of its energy, and this one's width is 0.43 eV. By axis, the lowest plasmons are: none under 8 eV (a zero at 2.17 eV is too damped) along a, 2.17 eV along b and 2.17 eV along c.", "Up to 8 eV, the mean ε₂ of the transitions between bands has local peaks of 12 at 4.1 eV and 10 at 7.1 eV. It is already over 1 at 0.3 eV, the lowest energy that is looked at, so no onset is given. It is over 1 at the plasmon, so no clear window, in which it would stay under 1, opens there.", "Between 0.5 and 5 eV, a small sphere of it in water absorbs with its most prominent peak at 1.97 eV, where its cross-section for each volume is 75 μm² per μm³ and ε is −3.8 + 2.8i for the polarisation that absorbs most. The sphere's plasmon needs ε₁ near −3.5 and a small ε₂."]}, "run_times": {"this_property": ["r²SCAN single point with independent-particle optics (12 atoms, 432 k-points, 81 empty bands, k·p interpolation between the k-points): 42 min on 4 vCPUs (AMD EPYC)."]}}